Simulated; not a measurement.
{"formula": "CsAgBr2", "space_group": "Cmcm", "property": "Seebeck coefficient against doping and temperature", "of": {"carriers": "electrons"}, "method": {"name": "Boltzmann equation at a constant relaxation time, on HSE06's bands with spin–orbit coupling, as our own script fitted them to its levels and r²SCAN's", "program": "The DFT code and BoltzTraP2 26.3.1", "known_error": "In our only tests with gaps over 1 eV in r²SCAN, on three oxides and TiCoSb, whose gaps reach 2.2 eV, it fell short of all 14 measured coefficients, typically by a third. Our checks add no k-points between the lines that a note describes, so a value can occasionally be off by several times what they show, above all where many bands cross near an edge, as in a supercell."}, "notes": ["Each mass is that of one parabolic band with as many electrons and the same conductivity or Seebeck coefficient.", "The values without an axis are for grains of all orientations side by side.", "While one sign of carrier conducts, the coefficient depends on how the relaxation time changes with energy, and not on its length. The second set of values has scattering in proportion to the density of states, which in doped crystals missed measurements by more, nearly always falling short, and sometimes had the wrong sign.", "The highest power factor is sought among the dopings of 10¹⁷ to 10²¹ per cm³ that give the coefficient the carriers' own sign, and leave the Fermi level within 0.5 eV of the gap.", "Doping only moves the Fermi level in the static crystal's bands, which is crude at 10²¹ per cm³. Phonon drag and polarons are left out, and whether the crystal can be so doped or so heated isn't calculated.", "The remaining notes are on the crystal's structure and ground state.", "r²SCAN+rVV10 puts Cu's and Ag's filled d levels too high, so such a compound's gap is typically 1 to 2 eV too narrow, and can close."], "caution": "Some of these results are doubtful; see the notes after them.", "values": {"net_doping_per_cm3": [1e+18, 1e+19, 1e+20, 1e+21], "seebeck_coefficient_microvolt_per_K": {"300 K": [-347, -163, -46, null], "600 K": [-437, -244, -88, null], "900 K": [-491, -296, -123, null]}, "seebeck_coefficient_with_scattering_by_density_of_states_microvolt_per_K": {"300 K": [-302, -124, -26, null], "600 K": [-388, -197, -53, null], "900 K": [-438, -244, -78, null]}, "seebeck_coefficient_by_axis_microvolt_per_K": {"a": {"300 K": [-347, -162, -47, null], "600 K": [-437, -245, -89, null], "900 K": [-492, -297, -126, null]}, "b": {"300 K": [-346, -162, -44, null], "600 K": [-434, -241, -82, null], "900 K": [-484, -289, -112, null]}, "c": {"300 K": [-348, -164, -48, null], "600 K": [-440, -247, -92, null], "900 K": [-496, -301, -130, null]}}, "conductivity_over_relaxation_time_1e18_per_ohm_m_s": {"300 K": [0.086, 0.85, 7.7, null], "600 K": [0.083, 0.82, 7.5, null], "900 K": [0.079, 0.78, 7.3, null]}, "conductivity_over_relaxation_time_by_axis_1e18_per_ohm_m_s": {"a": {"300 K": [0.091, 0.9, 8.2, null], "600 K": [0.088, 0.87, 8.0, null], "900 K": [0.084, 0.83, 7.8, null]}, "b": {"300 K": [0.084, 0.83, 7.2, null], "600 K": [0.08, 0.79, 7.0, null], "900 K": [0.075, 0.74, 6.6, null]}, "c": {"300 K": [0.083, 0.82, 7.7, null], "600 K": [0.081, 0.8, 7.6, null], "900 K": [0.078, 0.78, 7.5, null]}}, "fermi_level_above_the_conduction_band_bottom_eV": {"300 K": [-0.04, 0.04, 0.23, null], "600 K": [-0.13, 0.0, 0.22, null], "900 K": [-0.25, -0.06, 0.2, null]}, "conductivity_mass_in_electron_masses": {"300 K": [0.33, 0.33, 0.37, null], "600 K": [0.34, 0.34, 0.37, null], "900 K": [0.36, 0.36, 0.39, null]}, "seebeck_mass_in_electron_masses": {"300 K": [0.32, 0.32, 0.33, null], "600 K": [0.32, 0.32, 0.33, null], "900 K": [0.33, 0.33, 0.33, null]}, "highest_power_factor_over_relaxation_time_1e10_W_per_m_K2_s": {"300 K": 2.3, "600 K": 6.4, "900 K": 11}, "doping_at_that_power_factor_per_cm3": {"300 K": 2e+19, "600 K": 4e+19, "900 K": 8e+19}, "seebeck_coefficient_at_that_power_factor_microvolt_per_K": {"300 K": -131, "600 K": -134, "900 K": -140}, "gap_of_these_bands_eV": 3.29}, "structure": {"cell": {"a": 4.55, "b": 19.897, "c": 5.836}, "sites": [["Cs", "4c", 0, 0.0842, 0.25], ["Ag", "4c", 0, 0.2999, 0.25], ["Br", "4c", 0, 0.4324, 0.25], ["Br", "4c", 0, 0.7239, 0.25]], "relaxed_in": "r²SCAN+rVV10", "starting_structure": "a measured one from the Crystallography Open Database"}, "ground_state": {"method": "r²SCAN+rVV10", "program": "dft", "energy_above_hull_meV_per_atom": 0, "magnetic_order": "none"}, "notes_on_the_results": {"notes": ["The bands are r²SCAN's, corrected by a fit to HSE06's own levels at 42 k-points. Near the edges the fit misses a point that is left out of it by about 3 meV, on average.", "The bands have a gap of 3.29 eV, against a gap of 2.56 eV in r²SCAN with spin–orbit coupling.", "Within 0.3 eV of their bottom, the conduction bands have minima at Γ (one valley).", "The sums count the calculated bands' states within 1.2 eV of the band edges, with BoltzTraP2's limit on the Fermi function's argument (fd._FD_XMAX) set to 60. For the second set, our script finds the mean squared velocity at each energy in bins of 0.005 meV, on up to eight randomly shifted k-meshes.", "BoltzTraP2 interpolated the bands from 564 k-points that symmetry leaves distinct, and misses further points near the edges by about 1 meV. The crystal's lattice planes lie up to 9.9 Å apart, so each k-point near a band edge was put on a line of 12 across the zone, at right angles to those planes. As a check, the sums were repeated with lines of half as many, and with a Fourier series that is smoother from one line to the next, each time with other random shifts. That changes the given tables of Seebeck coefficients and conductivities by 1% or less, with a coefficient's size taken as at least 86 μV/K and at most 500.", "A null Seebeck coefficient at one doping is where the Fermi level would lie over 0.5 eV beyond the gap, which wasn't calculated."]}, "run_times": {"this_property": ["r²SCAN single point, 2 runs (8 atoms): 8 s (36 k-points) and 9 s (189 k-points) on 4 vCPUs (AMD EPYC).", "r²SCAN single point with band energies, 2 runs (8 atoms, 36 k-points): 9 s (bands at 11 k-points) and 15 s (bands at 73 k-points) on 4 vCPUs (AMD EPYC).", "r²SCAN+SOC single point with band energies, 5 runs (8 atoms, 36 k-points): from 6 s (bands at 12 k-points) to 31 s (bands at 142 k-points) on 16 vCPUs, summing to 91 s.", "r²SCAN+SOC single point with band energies (8 atoms, 36 k-points, bands at 8 k-points): 24 s on 4 vCPUs (Intel Xeon).", "Gaussian-process model of a hybrid's correction to the bands, 3 runs: 1 s each on 4 vCPUs (AMD EPYC), summing to 3 s.", "HSE06+SOC single point with band energies, 2 runs (8 atoms, 36 k-points, light settings): 80 s (bands at 12 k-points) and 86 s (bands at 18 k-points) on 16 vCPUs (AMD EPYC).", "r²SCAN+SOC single point with band energies, 2 runs (8 atoms, 36 k-points): 52 s (bands at 140 k-points) and 56 s (bands at 139 k-points) on 16 vCPUs (Intel Xeon).", "BoltzTraP2, band interpolation and Boltzmann transport, 3 runs (8 atoms, 8 bands): from 16 s to 20 s (both of those: 564 irreducible k-points) on 4 vCPUs (AMD EPYC), summing to 54 s.", "BoltzTraP2, band interpolation and search for valleys (8 atoms, 8 bands, 291 irreducible k-points): 4 s on 4 vCPUs (AMD EPYC).", "Together these used 1.8 vCPU-hours."]}}